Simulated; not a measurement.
{"formula": "Pd9AuAl2", "space_group": "P4/mmm", "property": "Mössbauer parameters", "of": {"nucleus": "197Au"}, "method": {"name": "r²SCAN", "program": "dft", "known_error": "Those of linear gold(I) were 11 to 38% too small, and those of square-planar gold(III) up to 1.9 mm/s off, most of all where the measured one is near zero."}, "notes": ["Spin–orbit coupling is left out, which can move the gradients at and beside Au. In our tests it moved some heavy elements' by next to nothing, and Bi's in Bi₂Se₃ by over half."], "values": {"sites": {"Au": {"isomer_shift_mm_per_s": null, "quadrupole_splitting_mm_per_s": 0.38, "Vzz_1e21_V_per_m2": 3.61, "asymmetry": 0, "Vzz_axis": "along c"}}}, "structure": {"cell": {"a": 3.939, "c": 11.48}, "sites": [["Pd", "1a", 0, 0, 0], ["Pd", "2e", 0, 0.5, 0.5], ["Pd", "2g", 0, 0, 0.3374], ["Pd", "4i", 0, 0.5, 0.1759], ["Au", "1c", 0.5, 0.5, 0], ["Al", "2h", 0.5, 0.5, 0.3354]], "relaxed_in": "r²SCAN", "starting_structure": "a calculated one from the Alexandria database"}, "ground_state": {"method": "r²SCAN", "program": "dft", "energy_above_hull_meV_per_atom": 35, "magnetic_order": "none"}, "notes_on_the_results": {"notes": ["The parameters are for atoms at rest. Velocities are for the γ ray of 77.3 keV. The splitting has the sign of eQVzz, for the ground level's tabulated quadrupole moment Q of +547 mb (Stone, IAEA, INDC(NDS)-0833, 2021).", "At Au the isomer shift comes out as +1.28 mm/s.", "At Au, a coarser mesh of k-points changes the quadrupole splitting by 0.04 mm/s.", "By Löwdin's projections in the DFT code, Au's d orbitals hold 9.68 electrons, and dxy + dx²−y² − (dxz + dyz)/2 − dz² is +0.01, with z along the axis of Vzz. These counts move charge from anions to cations, so they compare only between sites with like neighbours, and to about 0.03 electron. A positive imbalance makes Vzz more positive, but uneven p orbitals, which aren't counted, often outweigh it.", "The isomer shift is against a source in Pt, from the density at the nucleus by a straight line that is fitted to the measured shifts of 12 sites. It misses those by nearly a fifth of their range, so the shift isn't given as a value."]}, "run_times": {"this_property": ["r²SCAN single point with electric field gradients (12 atoms, 1,024 k-points): 86 s on 4 vCPUs (Intel Xeon).", "r²SCAN single point with electric field gradients on a coarser k-mesh as a check (12 atoms, 486 k-points): 22 s on 4 vCPUs (Intel Xeon).", "r²SCAN single point (12 atoms, 486 k-points): 27 s on 4 vCPUs (AMD EPYC).", "Together these used 9.0 vCPU-minutes."]}}